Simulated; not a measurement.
{"step": "SiHOCH(CH2N(CH3)2)(CH3)* → dmap* + SiH*", "abbreviations": {"dmap": "1-dimethylamino-2-propoxide, C5H12NO"}, "face": "NiSi₂(111)", "about": "Part of a network of reactions for the thermal atomic layer deposition of NiSi2 on itself. The slab was cut from the crystal at rev-vdW-DF2's lattice (a = 5.437 Å), and is 10.9 Å thick, with its lowest 50% of atoms held and Si outermost. In rev-vdW-DF2 it had the lowest surface energy of 18 endings of 9 low-index faces that aren't polar, each in its smallest cell, at chemical potentials midway between those of the film's equilibria with its two neighbouring solids. In rev-vdW-DF2's tests of this slab with Cl, CO and an adatom, a finer k-mesh than the energies' moved an energy of adsorption by up to 0.02 eV (2.5%), a wider cell (where the site was the same) by 0.009 eV (1.1%), and more held layers by 0.01 eV (1.2%), where the percentages are of those energies' mean size.", "method": "Plane-wave PAW DFT in our DFT code. rev-vdW-DF2 made the structures and vibrations, from starts that learned potentials proposed, and r²SCAN+rVV10, optB88-vdW and RPBE are single points on those structures. optB88-vdW is close kin to rev-vdW-DF2, so their agreement shows little, and RPBE has no dispersion, so it binds large fragments too weakly. A star marks what is adsorbed. Each fragment is alone in its cell on a clean face, where a film that grows is crowded and rough. Energies are electronic, with no zero-point energy unless they say so. The slab is Ni36Si72, with its lowest 54 atoms held, in a cell of 1.15 nm² by 27.5 Å, with a dipole correction. Its k-mesh is 2×2 shifted for structures and 3×3 shifted for energies, which are extrapolated from a Gaussian smearing of 0.2 eV. Each energy had a search for lower electronic states. rev-vdW-DF2's also tested for a magnet, and the other methods have spin only where it found one. Wavenumbers are with the slab held still, so by the reduced mass the stretch of a bond to one of its atoms is too low, by up to about half where that atom is much the lighter. Reactants and products are each at their lowest found, and apart, from runs that aren't among those timed here. Atoms count as bonded within 1.22 times the sum of their covalent radii plus 0.1 Å, and hollows of different stacking aren't told apart.", "search": "The learned potential PET-MAD began 18 scans and 40 guesses with the bonds half made, and refined the lowest, which it also tried at 24 other places. Another learned potential climbed from 32 copies of the lowest tops. DFT tried 2 of the lowest paths, and a lower one may exist. Moves between sites and conformers are taken to be faster than the step. One calculator jumped between all these structures, which is the likely cause of any warning on its trajectory's energy.", "known_errors": ["Against 15 barriers of small molecules on Ru, Rh, Ir and NiAl, derived from measurements (three are those of functionals that match molecular beams, one of them RPBE), the mean absolute error was 0.41 eV (46% of the mean size) in rev-vdW-DF2, 0.50 (55%) in r²SCAN+rVV10, 0.35 (39%) in optB88-vdW and 0.16 (18%) in RPBE. On average rev-vdW-DF2 put the 7 from the gas 0.56 eV (77%) too low, the 5 splittings on the surface 0.29 eV (31%) too low and the 3 recombinations 0.28 eV (22%) too high. In rev-vdW-DF2, 29 differences between them of over 0.2 eV (0.87 on average) were 58% off, and 86% had the right sign. So rev-vdW-DF2 missed our pass mark (0.2 eV and 25%, with differences under 50% off and 85% right in sign). RPBE met it. Trends between faces are barely tested. No measured case had a halogen, a precursor or a large ligand, or was on Mo or a silicide.", "A random 162 steps were searched again on PET-MAD alone, about three times as hard and from another seed. In rev-vdW-DF2 its top was over 0.1 eV lower (about 14% of a typical barrier) in 24, and that much higher in 11. Only 10 of the lower ones were converged saddles that lead to the products, and those were at most 0.5 eV lower.", "As a test of the program alone, VASP made r²SCAN+rVV10 single points on the same structures for 1099 steps of smaller fragments without spin. Its barriers differed from our DFT code's by a mean 0.004 eV (0.6% of their mean size), and by at most 0.03."], "outcome": "The top is a saddle that was converged on DFT's forces, with a negative curvature along its mode. DFT relaxations from its two sides gave the structures before and after it. Those could stop at 0.05 eV/Å, so either may be a shelf and no true minimum.", "top_above_the_reactants_eV": {"rev-vdW-DF2": 0.2, "r²SCAN+rVV10": 0.2, "optB88-vdW": 0.19, "RPBE": 0.27, "range": "0.08 eV, 37% of their mean size (0.01 eV without RPBE)"}, "reaction_energy_eV": {"rev-vdW-DF2": -0.4, "r²SCAN+rVV10": -0.42, "optB88-vdW": -0.42, "RPBE": -0.44, "range": "0.04 eV, 10% of their mean size (0.02 eV without RPBE)", "signs": "agree"}, "rates": {"about": "By transition-state theory, at kT/h over the highest in free energy of the top and the two sides, with no tunnelling, diffusion or count of equivalent paths. Where two fragments meet, a constant is per site, and is to be multiplied by both coverages. The adsorbate's atoms vibrate harmonically on a rigid slab, with imaginary modes and those under 50 cm⁻¹ raised to that, which understates the entropy of what is loosely bound.", "°C": [200, 300, 400], "forward": {"rev-vdW-DF2_zero_point_change_to_the_top_eV": -0.04, "rev-vdW-DF2_prefactor_over_the_top_at_300_°C_per_s": "3.4e+12", "log10_rate_constant_per_s": {"rev-vdW-DF2": [10.8, 11.1, 11.3], "r²SCAN+rVV10": [10.7, 11.1, 11.3], "optB88-vdW": [10.9, 11.2, 11.4], "RPBE": [10.0, 10.5, 10.8], "range": [0.9, 0.7, 0.6], "range_without_RPBE": [0.2, 0.1, 0.1]}}, "backward": {"rev-vdW-DF2_zero_point_change_to_the_top_eV": 0.0, "rev-vdW-DF2_prefactor_over_the_top_at_300_°C_per_s": "2.4e+12", "log10_rate_constant_per_s": {"rev-vdW-DF2": [6.0, 7.1, 7.9], "r²SCAN+rVV10": [5.7, 6.9, 7.7], "optB88-vdW": [5.9, 7.0, 7.8], "RPBE": [4.8, 6.2, 7.1], "range": [1.2, 0.9, 0.8], "range_without_RPBE": [0.3, 0.2, 0.2]}}}, "in_rev-vdW-DF2": {"apart": {"SiHOCH(CH2N(CH3)2)(CH3)*": "N to 1 Si; Si to 1 Ni and 2 Si", "dmap*": "O to 1 Si; N to 1 Si", "SiH*": "Si to 1 Ni and 2 Si"}, "along_the_path": {"before": {"eV_against_the_top_on_the_structures_mesh": -0.14, "parting_O19–Si20_Å": 1.84, "bonded": "N to 1 Si; O to 1 Si; Si to 1 Ni and 2 Si"}, "top": {"eV_against_the_top_on_the_structures_mesh": 0.0, "parting_O19–Si20_Å": 2.3, "bonded": "N to 1 Si; O to 1 Si; Si to 1 Ni and 2 Si"}, "after": {"eV_against_the_top_on_the_structures_mesh": -0.34, "parting_O19–Si20_Å": 3.44, "bonded": "N to 1 Si; O to 1 Si; Si to 1 Ni and 2 Si"}}, "at_the_top": {"bonds_to_the_slab_Å": {"N10–Si(s)": [2.14], "O19–Si(s)": [1.74], "Si20–Ni(s)": [2.36], "Si20–Si(s)": [2.36, 2.37]}, "own_bonds_Å": {"C1–C5": 1.52, "C5–C7": 1.54, "C7–N10": 1.5, "N10–C11": 1.48, "N10–C15": 1.49, "C5–O19": 1.45, "Si20–H21": 1.5}, "bader_charge_e": -0.6, "bader_charges_e": {"C1": 0.03, "C5": 0.45, "C7": 0.27, "N10": -1.07, "C11": 0.27, "C15": 0.27, "O19": -1.33, "Si20": 0.84}, "work_function_eV": {"clean": 4.74, "with_it": 3.38}, "d_band_centre_of_the_bonded_atoms_when_clean_eV": -2.67, "largest_move_of_a_slab_atom_Å": 0.18, "wavenumbers_cm-1": "156i 79 85 94 122 138 163 212 233 250 262 268 281 291 318 326 407 435 458 484 493 567 716 802 846 899 901 970 997 1029 1075 1084 1107 1141 1164 1210 1267 1292 1328 1356 1367 1386 1407 1416 1426 1431 1435 1442 1446 1455 2047 2903 2915 2921 2925 2942 2956 2997 3003 3009 3028 3029 3031", "structure_Å": "C1 0.00 0.00 3.81; H2 0.83 0.20 4.51; H3 -0.01 -1.07 3.57; H4 -0.95 0.25 4.32; C5 0.17 0.82 2.54; H6 1.13 0.55 2.05; C7 0.13 2.33 2.80; H8 0.14 2.52 3.89; H9 -0.81 2.76 2.40; N10 1.25 3.15 2.23; C11 2.56 2.67 2.71; H12 2.56 2.61 3.81; H13 3.34 3.37 2.38; H14 2.79 1.68 2.28; C15 1.06 4.55 2.70; H16 1.83 5.19 2.24; H17 0.07 4.91 2.38; H18 1.14 4.59 3.79; O19 -0.88 0.44 1.61; Si20 -3.00 1.29 1.40; H21 -2.92 1.16 2.90; Si(s) 1.26 3.24 0.09; Si(s) -0.60 0.00 -0.05; Ni(s) -2.50 1.01 -0.88; Si(s) -4.50 0.00 0.12; Si(s) -2.63 3.25 0.13"}}, "run_times": ["a search for a fragment's poses with the learned potential PET-MAD (129 atoms): 1,197 s on 16 vCPUs (AMD EPYC).", "a search for a step's saddles with the learned potential PET-MAD (129 atoms): 2,485 s on 16 vCPUs (AMD EPYC).", "rev-vdW-DF2 search for a saddle and its ends in our DFT code, with the learned potential PET-MAD choosing the steps (129 atoms): 876 s on 16 vCPUs (Intel Xeon).", "rev-vdW-DF2 relaxation of a slab in our DFT code (108 atoms): 33 s on 16 vCPUs (AMD EPYC).", "rev-vdW-DF2 single point on a slab in our DFT code, with a search for lower electronic states, 3 runs (108 to 129 atoms): 26 to 1,150 s each on 16 vCPUs (AMD EPYC, Intel Xeon).", "r²SCAN+rVV10 single point on a slab in our DFT code, with a search for lower electronic states, 2 runs (108 to 129 atoms): 128 to 732 s each on 16 vCPUs (AMD EPYC, Intel Xeon).", "optB88-vdW single point on a slab in our DFT code, with a search for lower electronic states, 2 runs (108 to 129 atoms): 47 to 88 s each on 16 vCPUs (AMD EPYC, Intel Xeon).", "RPBE single point on a slab in our DFT code, with a search for lower electronic states, 2 runs (108 to 129 atoms): 45 to 153 s each on 16 vCPUs (AMD EPYC, Intel Xeon).", "searches for saddles and their ends with a learned potential, and not DFT (129 atoms): 8 s on one shared H100.", "rev-vdW-DF2 force constants of an adsorbate by finite differences in our DFT code, 4 runs (129 atoms): 517 to 1,072 s each on 16 vCPUs (AMD EPYC, Intel Xeon)."]}